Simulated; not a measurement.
{"formula": "Li3AlF6", "space_group": "Pna2_1", "property": "point defect", "of": {"defect": "F vacancy", "site": ["F", "4a", 0.0279, 0.0971, 0.6445]}, "method": {"name": "r²SCAN supercell at one k-point, searched from several starting structures in PBEsol, corrected for its size, and set against HSE06's band edges", "program": "VASP 6.6.1, with our DFT code for the band edges and the permittivity, and pydefect 0.10.1 for the correction", "known_error": "Seven anion vacancies' levels were 0.6 eV from measured ones on average; formation energies were 0.5 eV off for Schottky and Frenkel pairs, nearly all in halides, and a like calculation of neutral oxygen vacancies was 0.8 eV off."}, "notes": ["The remaining notes are on the crystal's structure and ground state.", "The gap of a halide in r²SCAN is typically 25 to 35% too narrow, by our tests."], "caution": "Some of these results are doubtful; see the notes after them.", "structure": {"cell": {"a": 9.433, "b": 8.188, "c": 4.853}, "sites": [["Li", "4a", 0.1041, 0.0474, 0], ["Li", "4a", 0.1253, 0.6452, 0.4892], ["Li", "4a", 0.1464, 0.4517, 0.994], ["Al", "4a", 0.1285, 0.2597, 0.496], ["F", "4a", 0.0127, 0.4101, 0.6645], ["F", "4a", 0.0241, 0.257, 0.1847], ["F", "4a", 0.0279, 0.0971, 0.6445], ["F", "4a", 0.2255, 0.4334, 0.356], ["F", "4a", 0.237, 0.2659, 0.8009], ["F", "4a", 0.2458, 0.1173, 0.3221]], "relaxed_in": "r²SCAN", "starting_structure": "a calculated one from the Materials Project"}, "values": {"host_band_gap_eV": 10.7, "stable_charges": [1, 0, -1], "transition_levels": [{"charges": "+1/0", "above_valence_band_eV": 7.52, "below_conduction_band_eV": 3.18}, {"charges": "0/-1", "above_valence_band_eV": 8.44, "below_conduction_band_eV": 2.26}], "formation_energy_with_fermi_level_at_valence_band_top_eV": {"+1": -5.52, "0": 2.0, "-1": 10.43}, "formation_energy_with_fermi_level_in_mid_gap_eV": -0.17, "growth_for_these_energies": {"favours_the_defect": "most", "chemical_potentials_from_elements_at_0_K_eV": {"F": -5.24}, "in_equilibrium_with": ["elemental Al", "solid LiF from the Materials Project"]}, "opposite_growth": {"chemical_potentials_from_elements_at_0_K_eV": {"F": -1.09}, "in_equilibrium_with": ["F₂ gas at 1000 K and 1 bar"], "adds_to_formation_energy_eV": 4.15}, "unpaired_electrons": {"+1": 0, "0": 1, "-1": 0}, "capture_of_a_carrier": {"charge_before": 0, "captures": "hole", "zero_phonon_line_eV": 7.52, "relaxation_energy_eV": 2.75, "mean_phonon_energy_meV": 59, "huang_rhys_factor": 46.7, "classical_barrier_to_nonradiative_capture_eV": 2.07, "emission_peak_if_radiative_eV": 4.77, "emission_width_at_300_K_eV": 1.05}}, "ground_state": {"method": "r²SCAN", "program": "our DFT code", "energy_above_hull_meV_per_atom": 0, "magnetic_order": "none"}, "notes_on_the_results": {"notes": ["Charges from +1 to −1 were calculated, in a supercell of 80 atoms whose images lie 9.5 Å apart. There, at one mean-value k-point, away from Γ, VASP relaxed nine defect structures with PBEsol, and then, with r²SCAN, the best at each charge that the defect held. A relaxation stops, often at its first step in the second functional, once it is predicted to gain under 4 meV more in the first or 8 meV in the second, and that gain is counted. One that runs out of steps may have up to 50 meV left. The size correction (after Kumagai and Oba) uses a static permittivity of 6.8 to 7.7 by axis. Of three sites it is on the one that is lowest at a charge of +1, by 0.00 and 0.03 eV in PBEsol. Its other charges were started only there, and on another site its levels may differ. Of the six sites that F has, only three were calculated.", "Aligned by the mean electrostatic potential, HSE06's valence-band top lies 1.13 eV below r²SCAN's, and its conduction-band bottom 0.28 eV above r²SCAN's, whose gap is 9.29 eV with the supercell's settings. Unless it is said below, a deep level stays put while those edges move, so its depth changes by that edge's shift.", "At a charge of +1, its nearest Al (at first 1.79 Å away) moves about 0.25 Å outwards, and its 2 nearest Li (at first 1.86 to 1.91 Å away) move about 0.35 Å outwards. At a charge of 0, with one unpaired electron and 39% of the atoms' spin on one Al, its nearest Al (at first 1.79 Å away) moves about 0.05 Å inwards, and its 2 nearest Li (at first 1.86 to 1.91 Å away) move about 0.05 Å outwards. At a charge of −1, its nearest Al (at first 1.79 Å away) moves about 0.3 Å inwards, and its 2 nearest Li (at first 1.86 to 1.91 Å away) move about 0.15 Å inwards.", "At a charge of 0 the defect can capture a hole from the valence-band top, which frees 7.52 eV. The atoms then move, by 2.9 amu^½ Å in mass-weighted distance, and give 2.75 eV to phonons, so the emission peaks at 4.77 eV. Of that relaxation, 0.84 eV is the correction for the cell's size, mostly for the ions' polarisation beyond it. The motion and its forces are only those within the cell. By the forces that set off that motion, the phonons' mean energy is 59 meV, and so the Huang–Rhys factor is 47. That makes the band 0.95 eV wide at half its height in the cold, and 1.05 eV at 300 K. The two states' parabolas cross 2.1 eV up, which is the classical barrier to capture without light. Any error in HSE06's gap passes into these energies. Stiff modes rule the phonons' mean energy, so the Huang–Rhys factor is a lower bound. The hole is taken from its band's edge, though by this method it first traps itself in this crystal, by 2.03 eV, which would lower the zero-phonon line by as much. In our tests in GaN, this method's emission peaks were 0.15 to 0.9 eV too low.", "F₂ is taken as no richer than at 1000 K and 1 bar, and all else is at 0 K. With the Fermi level less than 5.52 eV above the valence-band top, or less than 0.26 eV below the conduction-band bottom, its energy is below zero, so it would form until it had pushed the Fermi level back.", "HSE06 often makes so wide a gap too narrow, by a few tenths of an eV or, in the widest, by over 2 eV, so levels may lie further from one edge or both than is given, and one just inside the true gap may be missed. The edges' error also passes into the formation energies of charged states, and of those with a shallow or localised carrier.", "Another form of this crystal is 2 meV per atom lower, so this one may be unstable to a distortion that this supercell can't hold."]}, "run_times": {"this_property": ["Our DFT code, r²SCAN single point (40 atoms, 45 k-points): 24 s on 4 vCPUs (Intel Xeon).", "Our DFT code, HSE06 single point (40 atoms, 16 k-points): 1.8 min on 16 vCPUs (AMD EPYC).", "Our DFT code, r²SCAN single point with band energies (40 atoms, 54 k-points, bands at 4 k-points): 10 s on 16 vCPUs (AMD EPYC).", "Our DFT code, r²SCAN DFPT Γ-point phonons, permittivity and Born charges with their ground state (40 atoms, 45 k-points, further k-points of its own for the field's response): 2.6 min on 16 vCPUs (AMD EPYC).", "pydefect, finite-size charge corrections, 10 runs: 2 to 4 s each on 4 vCPUs (AMD EPYC), summing to 26 s.", "Its runs, timed or not, include those on the perfect crystal, and any on an element, but not those behind its hull of competing phases."]}}